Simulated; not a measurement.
{"formula": "TlZnPdF6", "space_group": "Imma", "property": "electric field gradients and quadrupole couplings", "method": {"name": "r²SCAN", "program": "dft", "known_error": "In our tests on 74 crystals, none a known magnet or with a U, 83 quadrupole couplings lay typically 10% from the measured ones, but small ones can be far off, and in four salts with nearly degenerate d orbitals Fe's Mössbauer splittings were mostly 1.6 to 3 times too large."}, "notes": ["The gradients are for atoms at rest. Vzz is the tensor's principal value of largest size. A coupling is the size of eQVzz/h, for the isotope's tabulated quadrupole moment Q (Stone, IAEA, INDC(NDS)-0833, 2021). A site's number counts its element's sites in the structure's order.", "Spin–orbit coupling is left out, which can move the gradients at and beside Tl. In our tests it moved some heavy elements' by next to nothing, and Bi's in Bi₂Se₃ by over half.", "We haven't compared a gradient at Tl with measurement, so the known error doesn't cover it.", "The gradients are those of the magnetic state, whose order, uneven filling of the orbitals or slight distortion can give a site a gradient or an asymmetry that the structure's symmetry forbids. Where it makes a site's atoms differ, the largest is given. An NQR line leaves out the hyperfine field of that order, which would split it.", "The remaining notes are on the crystal's structure and ground state.", "r²SCAN can choose the wrong magnetic order, or give one to a crystal that really has none."], "caution": "Some of these results are doubtful; see the notes after them.", "values": {"sites": {"Tl": {"Vzz_1e21_V_per_m2": -6.47, "asymmetry": 0.2}, "Zn": {"Vzz_1e21_V_per_m2": -4.35, "asymmetry": 0.29, "Vzz_axis": "towards a neighbouring F", "isotope": "67Zn", "quadrupole_coupling_size_MHz": 12.8, "highest_NQR_line_MHz": 3.79}, "Pd": {"Vzz_1e21_V_per_m2": null}, "F1": {"Vzz_1e21_V_per_m2": 7.97, "asymmetry": 0.82}, "F2": {"Vzz_1e21_V_per_m2": 14.3, "asymmetry": 0.28}, "F3": {"Vzz_1e21_V_per_m2": 16.6, "asymmetry": 0.3}}}, "structure": {"cell": {"a": 7.154, "b": 7.859, "c": 10.248}, "sites": [["Tl", "4e", 0, 0.25, 0.5939], ["Zn", "4c", 0.25, 0.25, 0.25], ["Pd", "4a", 0, 0, 0], ["F", "4e", 0, 0.25, 0.3245], ["F", "4e", 0, 0.25, 0.9157], ["F", "16j", 0.2022, 0.0587, 0.1207]], "relaxed_in": "r²SCAN", "starting_structure": "a calculated one from the Alexandria database"}, "ground_state": {"method": "r²SCAN", "program": "dft", "energy_above_hull_meV_per_atom": 52, "magnetic_order": "antiferromagnetic"}, "notes_on_the_results": {"notes": ["In 10²¹ V/m², Vzz comes out as −19.1 (asymmetry 0.07) at Pd. That isn't given as a value, since it's what is left of large parts that cancel, on which our codes have disagreed.", "Where the asymmetry is near 1, Vzz's sign and axis say little.", "The remaining notes are on the crystal's structure and ground state.", "Without a U, the gap in r²SCAN of a compound with moments on an open d shell can be several times too narrow."]}, "run_times": {"this_property": ["r²SCAN single point with electric field gradients (18 atoms, 144 k-points, spin-polarised): 13 s on 16 vCPUs (AMD EPYC)."]}}